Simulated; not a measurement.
{"series": "Binding of L, with a charge of −1, to give Ru(II) with 1 × L, at a net charge of +1", "what_changes": "the ligand L", "about": "These values are gathered from the members' own records, and the series may have further members that aren't given here. A pair of members is compared in the methods that have both. The methods disagree on it if two put it in opposite orders, each by more than any stated margin, and it's otherwise too close to tell if one is within that margin. Signs are counted likewise. A percentage is null where the mean size is within the margin. Agreement between methods doesn't show that they're right.", "quantities": [{"quantity": "log₁₀ K of binding, with 12 outer waters", "methods_and_checks": ["Single points in def2-TZVPD and SMD water, with any CCSD(T) in a local approximation (DLPNO) and near its basis limit, on B3LYP-D4's structures and vibrations of the lowest forms that a learned potential proposed, at 25 °C. Any CCSD(T) has ωB97M-V's outer waters. All methods share their arrangements, which scatter by about 6 kJ/mol a solute, so small differences between members may be chance. Against 553 binding constants that were measured, or follow from measured constants, ωB97M-V's values with 12 outer waters were 2.5 powers of ten off on average (50% of their mean size), with a mean error of +1.8. The other methods' average misses were: PBE0-D3(BJ) 3.3, r²SCAN-D4 2.9, CCSD(T) 2.5 (on 131). Between like-charged cases that differ only in the ion or the ligand, the 2741 changes were off by 67% of their measured mean size, and 92% of the 1754 of a power of ten or more had the right sign. Within one oxidation state, the 2708 changes were off by 67% of their measured mean size, and 92% of the 1736 of a power of ten or more had the right sign. The check of ωB97M-V, whose marks were 2 powers of ten, 50% and 85%, was missed."], "members": [{"member": "1,2,4-triazole, as C₂H₂N₃⁻", "note": "[Ru(H₂O)₆]²⁺ + C₂H₂N₃⁻ ⇌ [Ru(C₂H₂N₃)(H₂O)₅]⁺ + H₂O. Its record lists a doubt.", "ωB97M-V": 12.1, "PBE0-D3(BJ)": 14.3, "r²SCAN-D4": 15.4, "CCSD(T)": 12.8}, {"member": "5-aminotetrazolate, as CH₂N₅⁻", "note": "[Ru(H₂O)₆]²⁺ + CH₂N₅⁻ ⇌ [Ru(CH₂N₅)(H₂O)₅]⁺ + H₂O. Its record lists a doubt.", "ωB97M-V": 9.7, "PBE0-D3(BJ)": 12.7, "r²SCAN-D4": 14.7, "CCSD(T)": 10.4}, {"member": "acetate, as C₂H₃O₂⁻", "note": "[Ru(H₂O)₆]²⁺ + C₂H₃O₂⁻ ⇌ [Ru(C₂H₃O₂)(H₂O)₅]⁺ + H₂O. Its record lists a doubt.", "ωB97M-V": 2.8, "PBE0-D3(BJ)": 4.2, "r²SCAN-D4": 4.1, "CCSD(T)": 3.3}, {"member": "acetylacetonate, as C₅H₇O₂⁻", "note": "[Ru(H₂O)₆]²⁺ + C₅H₇O₂⁻ ⇌ [Ru(C₅H₇O₂)(H₂O)₄]⁺ + 2 H₂O. Its record lists a doubt.", "ωB97M-V": 12.2, "PBE0-D3(BJ)": 15.8, "r²SCAN-D4": 17.4, "CCSD(T)": 13.8}, {"member": "benzotriazole, as C₆H₄N₃⁻", "note": "[Ru(H₂O)₆]²⁺ + C₆H₄N₃⁻ ⇌ [Ru(C₆H₄N₃)(H₂O)₅]⁺ + H₂O. Its record lists a doubt.", "ωB97M-V": 11.6, "PBE0-D3(BJ)": 15.1, "r²SCAN-D4": 17.3}, {"member": "bromide, as Br⁻", "note": "[Ru(H₂O)₆]²⁺ + Br⁻ ⇌ [RuBr(H₂O)₅]⁺ + H₂O. Its record lists a doubt.", "ωB97M-V": 0.7, "PBE0-D3(BJ)": 1.9, "r²SCAN-D4": 1.5, "CCSD(T)": 2.2}, {"member": "glycinate, as C₂H₄NO₂⁻", "note": "[Ru(H₂O)₆]²⁺ + C₂H₄NO₂⁻ ⇌ [Ru(C₂H₄NO₂)(H₂O)₄]⁺ + 2 H₂O. Its record lists a doubt.", "ωB97M-V": 11.2, "PBE0-D3(BJ)": 12.3, "r²SCAN-D4": 11.9, "CCSD(T)": 13.2}, {"member": "imidazole, as C₃H₃N₂⁻", "note": "[Ru(H₂O)₆]²⁺ + C₃H₃N₂⁻ ⇌ [Ru(C₃H₄N₂)(OH)(H₂O)₄]⁺ + H₂O. Its record lists a doubt.", "ωB97M-V": 17.0, "PBE0-D3(BJ)": 19.3, "r²SCAN-D4": 21.1, "CCSD(T)": 18.0}, {"member": "iodide, as I⁻", "note": "[Ru(H₂O)₆]²⁺ + I⁻ ⇌ [RuI(H₂O)₅]⁺ + H₂O. Its record lists a doubt.", "ωB97M-V": 0.9, "PBE0-D3(BJ)": 1.7, "r²SCAN-D4": 1.5, "CCSD(T)": 2.3}, {"member": "nitrate, as NO₃⁻", "note": "[Ru(H₂O)₆]²⁺ + NO₃⁻ ⇌ [Ru(NO₃)(H₂O)₅]⁺ + H₂O. Its record lists a doubt.", "ωB97M-V": 2.9, "PBE0-D3(BJ)": 4.9, "r²SCAN-D4": 6.4, "CCSD(T)": 4.1}, {"member": "pyrazole, as C₃H₃N₂⁻", "note": "[Ru(H₂O)₆]²⁺ + C₃H₃N₂⁻ ⇌ [Ru(C₃H₄N₂)(OH)(H₂O)₄]⁺ + H₂O. Its record lists a doubt.", "ωB97M-V": 14.1, "PBE0-D3(BJ)": 15.9, "r²SCAN-D4": 17.4, "CCSD(T)": 14.5}], "agreement": {"margin": 0.5, "all methods": {"on_each_member's_sign": {"agree": 11, "disagree": 0}, "on_each_pair's_order": {"agree": 45, "disagree": 1, "too_close_to_tell": 9}}, "PBE0-D3(BJ) against ωB97M-V": {"on_each_member's_sign": {"agree": 11, "disagree": 0}, "on_each_pair's_order": {"agree": 48, "disagree": 0, "too_close_to_tell": 7}, "mean_difference": 2.08, "mean_absolute_difference_as_percent_of_the_mean_size": 24.1, "mean_absolute_difference_in_changes_between_members_as_percent_of_their_mean_size": 17.1}, "r²SCAN-D4 against ωB97M-V": {"on_each_member's_sign": {"agree": 11, "disagree": 0}, "on_each_pair's_order": {"agree": 46, "disagree": 1, "too_close_to_tell": 8}, "mean_difference": 3.05, "mean_absolute_difference_as_percent_of_the_mean_size": 35.2, "mean_absolute_difference_in_changes_between_members_as_percent_of_their_mean_size": 33.9}, "CCSD(T) against ωB97M-V": {"on_each_member's_sign": {"agree": 10, "disagree": 0}, "on_each_pair's_order": {"agree": 41, "disagree": 0, "too_close_to_tell": 4}, "mean_difference": 1.1, "mean_absolute_difference_as_percent_of_the_mean_size": 13.2, "mean_absolute_difference_in_changes_between_members_as_percent_of_their_mean_size": 9.0}}}, {"quantity": "log₁₀ K of binding, with no outer waters", "methods_and_checks": ["Single points in def2-TZVPD and SMD water, with any CCSD(T) in a local approximation (DLPNO) and near its basis limit, on B3LYP-D4's structures and vibrations of the lowest forms that a learned potential proposed, at 25 °C. Each species' form was chosen by ωB97M-V, allowing for outer waters, and so needn't be its lowest without them, or in another method. Against 553 binding constants that were measured, or follow from measured constants, ωB97M-V's values with no outer waters were 9.3 powers of ten off on average (185% of their mean size), with a mean error of +9.3. The other methods' average misses were: PBE0-D3(BJ) 10.0, r²SCAN-D4 10.1, LC-ωPBE-D3(BJ) 10.4, CCSD(T) 9.1 (on 188). Between like-charged cases that differ only in the ion or the ligand, the 2741 changes were off by 121% of their measured mean size, and 93% of the 1754 of a power of ten or more had the right sign. Within one oxidation state, the 2708 changes were off by 120% of their measured mean size, and 93% of the 1736 of a power of ten or more had the right sign. The check of ωB97M-V, whose marks were 2 powers of ten, 50% and 85%, was missed."], "members": [{"member": "1,2,4-triazole, as C₂H₂N₃⁻", "note": "[Ru(H₂O)₆]²⁺ + C₂H₂N₃⁻ ⇌ [Ru(C₂H₂N₃)(H₂O)₅]⁺ + H₂O. Its record lists a doubt.", "ωB97M-V": 15.5, "PBE0-D3(BJ)": 18.3, "r²SCAN-D4": 19.0, "LC-ωPBE-D3(BJ)": 17.3, "CCSD(T)": 16.2}, {"member": "5-aminotetrazolate, as CH₂N₅⁻", "note": "[Ru(H₂O)₆]²⁺ + CH₂N₅⁻ ⇌ [Ru(CH₂N₅)(H₂O)₅]⁺ + H₂O. Its record lists a doubt.", "ωB97M-V": 12.6, "PBE0-D3(BJ)": 16.0, "r²SCAN-D4": 17.3, "LC-ωPBE-D3(BJ)": 14.3, "CCSD(T)": 13.3}, {"member": "acetate, as C₂H₃O₂⁻", "note": "[Ru(H₂O)₆]²⁺ + C₂H₃O₂⁻ ⇌ [Ru(C₂H₃O₂)(H₂O)₅]⁺ + H₂O. Its record lists a doubt.", "ωB97M-V": 8.3, "PBE0-D3(BJ)": 8.8, "r²SCAN-D4": 10.1, "LC-ωPBE-D3(BJ)": 8.0, "CCSD(T)": 8.8}, {"member": "acetylacetonate, as C₅H₇O₂⁻", "note": "[Ru(H₂O)₆]²⁺ + C₅H₇O₂⁻ ⇌ [Ru(C₅H₇O₂)(H₂O)₄]⁺ + 2 H₂O. Its record lists a doubt.", "ωB97M-V": 18.4, "PBE0-D3(BJ)": 20.7, "r²SCAN-D4": 23.2, "LC-ωPBE-D3(BJ)": 19.4, "CCSD(T)": 20.0}, {"member": "benzotriazole, as C₆H₄N₃⁻", "note": "[Ru(H₂O)₆]²⁺ + C₆H₄N₃⁻ ⇌ [Ru(C₆H₄N₃)(H₂O)₅]⁺ + H₂O. Its record lists a doubt.", "ωB97M-V": 15.1, "PBE0-D3(BJ)": 19.2, "r²SCAN-D4": 21.1, "LC-ωPBE-D3(BJ)": 17.2}, {"member": "bromide, as Br⁻", "note": "[Ru(H₂O)₆]²⁺ + Br⁻ ⇌ [RuBr(H₂O)₅]⁺ + H₂O. Its record lists a doubt.", "ωB97M-V": 8.3, "PBE0-D3(BJ)": 9.5, "r²SCAN-D4": 9.6, "LC-ωPBE-D3(BJ)": 9.0, "CCSD(T)": 9.8}, {"member": "glycinate, as C₂H₄NO₂⁻", "note": "[Ru(H₂O)₆]²⁺ + C₂H₄NO₂⁻ ⇌ [Ru(C₂H₄NO₂)(H₂O)₄]⁺ + 2 H₂O. Its record lists a doubt.", "ωB97M-V": 18.6, "PBE0-D3(BJ)": 20.6, "r²SCAN-D4": 20.7, "LC-ωPBE-D3(BJ)": 20.3, "CCSD(T)": 20.7}, {"member": "imidazole, as C₃H₃N₂⁻", "note": "[Ru(H₂O)₆]²⁺ + C₃H₃N₂⁻ ⇌ [Ru(C₃H₄N₂)(OH)(H₂O)₄]⁺ + H₂O. Its record lists a doubt.", "ωB97M-V": 16.9, "PBE0-D3(BJ)": 19.7, "r²SCAN-D4": 21.3, "LC-ωPBE-D3(BJ)": 19.2, "CCSD(T)": 17.8}, {"member": "iodide, as I⁻", "note": "[Ru(H₂O)₆]²⁺ + I⁻ ⇌ [RuI(H₂O)₅]⁺ + H₂O. Its record lists a doubt.", "ωB97M-V": 6.5, "PBE0-D3(BJ)": 8.1, "r²SCAN-D4": 7.9, "LC-ωPBE-D3(BJ)": 7.5, "CCSD(T)": 7.9}, {"member": "nitrate, as NO₃⁻", "note": "[Ru(H₂O)₆]²⁺ + NO₃⁻ ⇌ [Ru(NO₃)(H₂O)₅]⁺ + H₂O. Its record lists a doubt.", "ωB97M-V": 4.3, "PBE0-D3(BJ)": 4.9, "r²SCAN-D4": 7.2, "LC-ωPBE-D3(BJ)": 3.7, "CCSD(T)": 5.5}, {"member": "pyrazole, as C₃H₃N₂⁻", "note": "[Ru(H₂O)₆]²⁺ + C₃H₃N₂⁻ ⇌ [Ru(C₃H₄N₂)(OH)(H₂O)₄]⁺ + H₂O. Its record lists a doubt.", "ωB97M-V": 17.9, "PBE0-D3(BJ)": 21.2, "r²SCAN-D4": 22.6, "LC-ωPBE-D3(BJ)": 20.4, "CCSD(T)": 18.4}], "agreement": {"margin": 0.5, "all methods": {"on_each_member's_sign": {"agree": 11, "disagree": 0}, "on_each_pair's_order": {"agree": 45, "disagree": 4, "too_close_to_tell": 6}}, "PBE0-D3(BJ) against ωB97M-V": {"on_each_member's_sign": {"agree": 11, "disagree": 0}, "on_each_pair's_order": {"agree": 49, "disagree": 1, "too_close_to_tell": 5}, "mean_difference": 2.24, "mean_absolute_difference_as_percent_of_the_mean_size": 17.3, "mean_absolute_difference_in_changes_between_members_as_percent_of_their_mean_size": 23.0}, "r²SCAN-D4 against ωB97M-V": {"on_each_member's_sign": {"agree": 11, "disagree": 0}, "on_each_pair's_order": {"agree": 47, "disagree": 2, "too_close_to_tell": 6}, "mean_difference": 3.42, "mean_absolute_difference_as_percent_of_the_mean_size": 26.4, "mean_absolute_difference_in_changes_between_members_as_percent_of_their_mean_size": 31.3}, "LC-ωPBE-D3(BJ) against ωB97M-V": {"on_each_member's_sign": {"agree": 11, "disagree": 0}, "on_each_pair's_order": {"agree": 48, "disagree": 0, "too_close_to_tell": 7}, "mean_difference": 1.26, "mean_absolute_difference_as_percent_of_the_mean_size": 11.0, "mean_absolute_difference_in_changes_between_members_as_percent_of_their_mean_size": 19.3}, "CCSD(T) against ωB97M-V": {"on_each_member's_sign": {"agree": 10, "disagree": 0}, "on_each_pair's_order": {"agree": 42, "disagree": 0, "too_close_to_tell": 3}, "mean_difference": 1.11, "mean_absolute_difference_as_percent_of_the_mean_size": 8.7, "mean_absolute_difference_in_changes_between_members_as_percent_of_their_mean_size": 9.9}}}, {"quantity": "the product's shortest bond from the centre to that ligand, in Å", "methods_and_checks": ["B3LYP-D4 in C-PCM water, with no outer waters. Each species' form was chosen by ωB97M-V, allowing for outer waters, and so needn't be its lowest without them, or in another method."], "members": [{"member": "1,2,4-triazole, as C₂H₂N₃⁻", "note": "In [Ru(C₂H₂N₃)(H₂O)₅]⁺.", "B3LYP-D4": 2.025}, {"member": "5-aminotetrazolate, as CH₂N₅⁻", "note": "In [Ru(CH₂N₅)(H₂O)₅]⁺.", "B3LYP-D4": 1.992}, {"member": "acetate, as C₂H₃O₂⁻", "note": "In [Ru(C₂H₃O₂)(H₂O)₅]⁺.", "B3LYP-D4": 2.086}, {"member": "acetylacetonate, as C₅H₇O₂⁻", "note": "In [Ru(C₅H₇O₂)(H₂O)₄]⁺.", "B3LYP-D4": 2.021}, {"member": "benzotriazole, as C₆H₄N₃⁻", "note": "In [Ru(C₆H₄N₃)(H₂O)₅]⁺.", "B3LYP-D4": 1.976}, {"member": "bromide, as Br⁻", "note": "In [RuBr(H₂O)₅]⁺.", "B3LYP-D4": 2.55}, {"member": "glycinate, as C₂H₄NO₂⁻", "note": "In [Ru(C₂H₄NO₂)(H₂O)₄]⁺.", "B3LYP-D4": 2.077}, {"member": "imidazole, as C₃H₃N₂⁻", "note": "In [Ru(C₃H₄N₂)(OH)(H₂O)₄]⁺.", "B3LYP-D4": 2.032}, {"member": "iodide, as I⁻", "note": "In [RuI(H₂O)₅]⁺.", "B3LYP-D4": 2.741}, {"member": "nitrate, as NO₃⁻", "note": "In [Ru(NO₃)(H₂O)₅]⁺.", "B3LYP-D4": 2.075}, {"member": "pyrazole, as C₃H₃N₂⁻", "note": "In [Ru(C₃H₄N₂)(OH)(H₂O)₄]⁺.", "B3LYP-D4": 2.024}]}]}